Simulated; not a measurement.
{"formula": "Zn2Si2AsP3", "space_group": "C2", "property": "point defect", "of": {"defect": "C on P's site", "site": ["P", "2b", 0, 0.7427, 0.5]}, "method": {"name": "HSE06 supercell at one k-point, with the atoms held where r²SCAN left them after a search in PBEsol, and corrected for its size", "program": "VASP 6.6.1, with our DFT code for the band gap and the permittivities, and pydefect 0.10.1 for the correction", "known_error": "Only two deep acceptors' levels were checked, which were 0.06 and 0.13 eV deeper than measured."}, "notes": ["Only the nearest neighbours are listed, so longer bonds may be left out.", "A shallow level's depth isn't the hybrid's own, since the model takes its mass and permittivity from the study in r²SCAN.", "The remaining notes are on the crystal's structure and ground state.", "The gap in r²SCAN is typically 20 to 30% too narrow, by our tests."], "caution": "Some of these results are doubtful; see the notes after them.", "structure": {"cell": {"a": 11.867, "b": 5.424, "c": 5.443, "beta": 116.99}, "sites": [["Zn", "4c", 0.1287, 0, 0.8704], ["Si", "4c", 0.1269, 0.5136, 0.3824], ["As", "2a", 0, 0.2698, 0], ["P", "2b", 0, 0.7427, 0.5], ["P", "4c", 0.2499, 0.7595, 0.268]], "relaxed_in": "r²SCAN", "starting_structure": "a calculated one from the Materials Project"}, "values": {"host_band_gap_eV": 1.9, "stable_charges": [0, -1], "transition_levels": [{"charges": "0/-1", "above_valence_band_eV": 0.04, "below_conduction_band_eV": 1.86, "kind": "shallow acceptor"}]}, "ground_state": {"method": "r²SCAN", "program": "our DFT code", "energy_above_hull_meV_per_atom": 4, "magnetic_order": "none"}, "notes_on_the_results": {"notes": ["Charges from +1 to −1 were calculated, in a supercell of 48 atoms whose images lie 10.1 Å apart. There, at one k-point, VASP relaxed nine defect structures with PBEsol, and then, with r²SCAN, the best at each charge that the defect held. A relaxation stops, often at its first step in the second functional, once it is predicted to gain under 4 meV more in the first or 8 meV in the second, and that gain is counted. One that runs out of steps may have up to 50 meV left. The size correction (after Kumagai and Oba) uses a static permittivity of 11.5 to 11.6 by axis. Of two sites it is on the one that is lowest at a charge of −1, by 0.14 eV in PBEsol. Its other charges were started only there, and on another site its levels may differ.", "VASP then ran HSE06 on two of the defect's structures and on the perfect cell, with the atoms held. Those are the states that were stable in r²SCAN or might become so, and the hybrid hasn't tested any other charge. The valence-band top is the perfect cell's highest level, moved by r²SCAN's step from its k-point to the true top, and the gap of 1.9 eV is HSE06's by our DFT code.", "As the Fermi level rises through the gap, the defect's charge goes from 0 to −1. (0/−1) is shallow: no deeper state of its hole was found, and a hydrogen-like model with a calculated band mass of 0.35 free-electron masses binds it by roughly 0.036 eV. No positive state was found to be stable in the gap.", "Counting from the valence-band top, the study from r²SCAN's energies, in the same gap, has (0/−1) shallow, about 0.036 eV from its own band's edge by a hydrogen-like model.", "At a charge of −1, it has 2 Si at 1.85 Å and 2 Zn at 2.08 Å, where P had 2 Si at 2.26 Å and 2 Zn at 2.36 Å.", "In HSE06 some of the charge is in a band at a charge of 0, so that state is left out.", "These further numbers aren't settled. A state at a charge of 0 isn't counted, since some of the charge is in a band. If it is counted, then by HSE06's own states, at 0 and −1, (0/−1) lies 0.05 eV above the valence-band top. The energy of so spread a hole depends on the cell. At its one k-point, the perfect crystal's highest filled level lies 0.25 eV below the valence-band top, and the hole gains up to 0.14 eV by exchange with itself."]}, "run_times": {"this_property": ["Our DFT code, r²SCAN single point (8 atoms, 60 k-points): 5 s on 4 vCPUs (Intel Xeon).", "Our DFT code, HSE06 single point with band energies (8 atoms, 5×5×5 k-mesh, bands at 3 k-points): 59 s on 16 vCPUs (Intel Xeon).", "Our DFT code, r²SCAN single point with band energies (8 atoms, 128 k-points, bands at 4 k-points): 8 s on 4 vCPUs (Intel Xeon).", "Our DFT code, r²SCAN DFPT Γ-point phonons, permittivity and Born charges with their ground state (8 atoms, 128 k-points, 320-point k-mesh for the field's response in a reduced basis): 3.0 min on 16 vCPUs (Intel Xeon).", "pydefect, finite-size charge corrections, 9 runs: 2 to 3 s each on 4 vCPUs (AMD EPYC), summing to 19 s.", "Its runs, timed or not, include those on the perfect crystal, and the semilocal search for the defect's structures."]}}